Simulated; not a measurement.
{"formula": "Rb3Y2InO6", "space_group": "C2/m", "property": "refractive index and optical absorption", "method": {"name": "r²SCAN by independent particles, moved to HSE06's gap, without excitons, local fields, phonons or spin–orbit coupling", "program": "dft", "known_error": "In our tests on 54 crystals with direct gaps over 1.2 eV, it missed the refractive index measured below the gap by 3% on average, while Abbe numbers were about a quarter too high, and absorption near the edge was often only half the measured."}, "notes": ["The remaining notes are on the crystal's structure and ground state.", "The gap in r²SCAN is typically 20 to 30% too narrow, by our tests."], "values": {"refractive_index_at_long_wavelengths": 1.85, "electronic_permittivity": 3.44, "refractive_index_at_589_nm": 1.89, "refractive_index_at_589_nm_by_polarisation": {"perpendicular to the ab plane": 1.84, "along a": 1.91, "along b": 1.91}, "birefringence_at_long_wavelengths": 0.065, "birefringence_at_589_nm": 0.072, "abbe_number": 36, "onset_of_direct_absorption_at_1_per_μm_eV": 4.7, "onset_above_band_gap_eV": 0.13, "onset_of_direct_absorption_at_10_per_μm_eV": 5.43, "direct_absorption_at_589_nm_per_μm": 0, "efficiency_of_an_ideal_solar_cell_0.5_μm_thick_by_direct_absorption_percent": 0.0}, "structure": {"cell": {"a": 5.948, "b": 10.301, "c": 6.789, "beta": 106.96}, "sites": [["Rb", "2a", 0, 0, 0], ["Rb", "4g", 0, 0.3351, 0], ["Y", "4h", 0, 0.1668, 0.5], ["In", "2d", 0, 0.5, 0.5], ["O", "4i", 0.2311, 0, 0.6766], ["O", "8j", 0.2227, 0.3362, 0.6767]], "relaxed_in": "r²SCAN", "starting_structure": "a calculated one from the Alexandria database"}, "ground_state": {"method": "r²SCAN", "program": "dft", "energy_above_hull_meV_per_atom": 26, "magnetic_order": "none"}, "notes_on_the_results": {"notes": ["Every transition is moved up by 0.85 eV, which makes the least direct gap 4.67 eV, as in HSE06. The band gap in HSE06 is 4.56 eV, and without phonons nothing is absorbed between the two.", "The transition across r²SCAN's least direct gap, at Γ, is allowed: its Kane energy 2|p|²/m is 5.58 eV, as a mean over polarisations. That is summed over the 4 transitions within about 0.03 eV of the lowest.", "The polarisations' onsets lie close together: their spread, from where one reaches 1 per μm to where all do, is 0.02 eV.", "Up to 12 eV, the mean ε₂, smoothed by 0.1 eV, has peaks of 2.5 at 6.1 eV and 4.2 at 8.9 eV.", "The onsets share the error of HSE06's gap. In our tests on crystals other than halides to which it gave 4 to 6 eV, HSE06 missed 14 measured band gaps by 0.4 eV on average, nearly always too narrow, and 28 edges of absorption by as much, either way."]}, "run_times": {"this_property": ["HSE06 single point with band energies (12 atoms, 30 k-points, bands at 7 k-points): 11 s on 16 vCPUs (Intel Xeon).", "r²SCAN single point with independent-particle optics (12 atoms, 100 k-points, 100 bands, k·p interpolation between the k-points): 71 s on 4 vCPUs (Intel Xeon).", "r²SCAN single point with independent-particle optics (12 atoms, 100 k-points, 1 k-point for the optics, 33 empty bands): 23 s on 4 vCPUs (Intel Xeon).", "Together these used 9.2 vCPU-minutes."]}}